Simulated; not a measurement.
{"formula": "InS", "space_group": "R-3m", "property": "Seebeck coefficient against doping and temperature", "of": {"carriers": "holes"}, "method": {"name": "Boltzmann equation at a constant relaxation time, on HSE06's bands with spin–orbit coupling, as our own script fitted them to its levels and r²SCAN's", "program": "The DFT code and BoltzTraP2 26.3.1", "known_error": "In our only tests with gaps over 1 eV in r²SCAN, on three oxides and TiCoSb, whose gaps reach 2.2 eV, it fell short of all 14 measured coefficients, typically by a third. Our checks add no k-points between the lines that a note describes, so a value can occasionally be off by several times what they show, above all where many bands cross near an edge, as in a supercell."}, "notes": ["Each mass is that of one parabolic band with as many holes and the same conductivity or Seebeck coefficient.", "The values without an axis are for grains of all orientations side by side.", "While one sign of carrier conducts, the coefficient depends on how the relaxation time changes with energy, and not on its length. The second set of values has scattering in proportion to the density of states, which in doped crystals missed measurements by more, nearly always falling short, and sometimes had the wrong sign.", "The highest power factor is sought among the dopings of 10¹⁷ to 10²¹ per cm³ that give the coefficient the carriers' own sign, and leave the Fermi level within 0.5 eV of the gap.", "Doping only moves the Fermi level in the static crystal's bands, which is crude at 10²¹ per cm³. Phonon drag and polarons are left out, and whether the crystal can be so doped or so heated isn't calculated.", "The remaining notes are on the crystal's structure and ground state.", "The gap in r²SCAN+rVV10 is typically 20 to 30% too narrow, by our tests."], "values": {"net_doping_per_cm3": [1e+18, 1e+19, 1e+20, 1e+21], "seebeck_coefficient_microvolt_per_K": {"300 K": [469, 274, 105, 24], "600 K": [557, 360, 174, 49], "900 K": [610, 412, 221, 72]}, "seebeck_coefficient_with_scattering_by_density_of_states_microvolt_per_K": {"300 K": [423, 230, 71, 8], "600 K": [510, 313, 130, 18], "900 K": [560, 362, 172, 29]}, "seebeck_coefficient_by_axis_microvolt_per_K": {"a": {"300 K": [487, 292, 123, 35], "600 K": [585, 388, 201, 69], "900 K": [644, 446, 254, 101]}, "c": {"300 K": [466, 271, 101, 20], "600 K": [551, 354, 167, 40], "900 K": [601, 404, 212, 60]}}, "conductivity_over_relaxation_time_1e18_per_ohm_m_s": {"300 K": [0.064, 0.63, 5.7, 38], "600 K": [0.056, 0.56, 5.2, 37], "900 K": [0.051, 0.5, 4.8, 36]}, "conductivity_over_relaxation_time_by_axis_1e18_per_ohm_m_s": {"a": {"300 K": [0.014, 0.14, 1.4, 16], "600 K": [0.014, 0.14, 1.5, 16], "900 K": [0.015, 0.15, 1.5, 16]}, "c": {"300 K": [0.16, 1.6, 14, 82], "600 K": [0.14, 1.4, 13, 80], "900 K": [0.12, 1.2, 11, 76]}}, "undoped_seebeck_coefficient_microvolt_per_K": {"900 K": -383}, "undoped_seebeck_coefficient_with_scattering_by_density_of_states_microvolt_per_K": {"900 K": -862}, "undoped_seebeck_coefficient_by_axis_microvolt_per_K": {"a": {"900 K": -764}, "c": {"900 K": 16}}, "undoped_conductivity_over_relaxation_time_1e18_per_ohm_m_s": {"900 K": 0.00021}, "undoped_conductivity_over_relaxation_time_by_axis_1e18_per_ohm_m_s": {"a": {"900 K": 0.00016}, "c": {"900 K": 0.00031}}, "undoped_carriers_of_each_sign_per_cm3": {"900 K": 1200000000000000.0}, "fermi_level_below_the_valence_band_top_eV": {"300 K": [-0.08, -0.02, 0.08, 0.37], "600 K": [-0.21, -0.09, 0.05, 0.36], "900 K": [-0.37, -0.19, 0.01, 0.35]}, "conductivity_mass_in_electron_masses": {"300 K": [0.44, 0.45, 0.49, 0.74], "600 K": [0.5, 0.51, 0.54, 0.75], "900 K": [0.56, 0.56, 0.59, 0.78]}, "seebeck_mass_in_electron_masses": {"300 K": [0.83, 0.83, 0.82, 0.81], "600 K": [0.82, 0.82, 0.82, 0.82], "900 K": [0.82, 0.82, 0.82, 0.83]}, "highest_power_factor_over_relaxation_time_1e10_W_per_m_K2_s": {"300 K": 6.7, "600 K": 16, "900 K": 26}, "doping_at_that_power_factor_per_cm3": {"300 K": 5e+19, "600 K": 1e+20, "900 K": 2e+20}, "seebeck_coefficient_at_that_power_factor_microvolt_per_K": {"300 K": 146, "600 K": 152, "900 K": 155}, "gap_of_these_bands_eV": 1.6}, "structure": {"cell": {"a": 3.875, "c": 24.407}, "sites": [["In", "6c", 0, 0, 0.0572], ["S", "6c", 0, 0, 0.2284]], "relaxed_in": "r²SCAN+rVV10", "starting_structure": "a guess, made by putting other elements into another crystal's structure, and relaxing or resizing it with learned potentials"}, "ground_state": {"method": "r²SCAN+rVV10", "program": "dft", "energy_above_hull_meV_per_atom": 18, "magnetic_order": "none"}, "notes_on_the_results": {"notes": ["The bands are r²SCAN's, corrected by a fit to HSE06's own levels at 60 k-points. Near the edges the fit misses a point that is left out of it by about 1 meV, on average.", "The bands have a gap of 1.60 eV, against a gap of 1.19 eV in r²SCAN with spin–orbit coupling.", "Within 0.3 eV of their top, the valence bands have maxima at the zone-boundary point k = (0, 0, 1.5) (one valley). Here k is in the reciprocal axes of the conventional cell. Valleys with a barrier of under 15 meV between them count as one. Where two bands cross, the interpolation can make the crossing look like a valley.", "The sums count the calculated bands' states within 1.2 eV of the band edges, with BoltzTraP2's limit on the Fermi function's argument (fd._FD_XMAX) set to 60. For the second set, our script finds the mean squared velocity at each energy in bins of 0.005 meV, on up to eight randomly shifted k-meshes.", "BoltzTraP2 interpolated the bands from 450 k-points that symmetry leaves distinct, and misses further points near the edges by about 1 meV. The crystal's lattice planes lie up to 8.1 Å apart, so each k-point near a band edge was put on a line of 12 across the zone, at right angles to those planes. As a check, the sums were repeated with lines of half as many, and with a Fourier series that is smoother from one line to the next, each time with other random shifts. That changes the given tables of Seebeck coefficients and conductivities by 1% or less, with a coefficient's size taken as at least 86 μV/K and at most 500.", "The undoped values hang on the gap, and the coefficient above all on the assumption that electrons and holes have the same relaxation time. At 900 K they hold only for a perfect crystal, since a real one's defects can outnumber so few carriers. At 300 and 600 K so few carriers cross the gap that they aren't given.", "The remaining notes are on the crystal's structure and ground state.", "The crystal lies 18 meV per atom above another structure of this formula, a measured one (COD 1540925) in space group Pnnm."]}, "run_times": {"this_property": ["r²SCAN single point, 2 runs (4 atoms): 4 s (100 k-points) and 4 s (432 k-points) on 4 vCPUs (AMD EPYC).", "r²SCAN single point with band energies, 2 runs (4 atoms, 100 k-points): 4 s (bands at 3 k-points) and 6 s (bands at 82 k-points) on 4 vCPUs (AMD EPYC).", "r²SCAN+SOC single point with band energies, 6 runs (4 atoms, 100 k-points): from 6 s (bands at 5 k-points) to 11 s (bands at 57 k-points) on 4 vCPUs (AMD EPYC), summing to 53 s.", "Gaussian-process model of a hybrid's correction to the bands, 3 runs: 1 to 2 s each on 4 vCPUs (AMD EPYC), summing to 4 s.", "HSE06+SOC single point with band energies, 2 runs (4 atoms, 81 k-points, light settings): 47 s (bands at 20 k-points) and 52 s (bands at 28 k-points) on 16 vCPUs (AMD EPYC).", "r²SCAN+SOC single point with band energies, 2 runs (4 atoms, 100 k-points, bands at 152 k-points): 9 to 10 s each on 16 vCPUs (Intel Xeon).", "BoltzTraP2, band interpolation and Boltzmann transport, 3 runs (4 atoms, 2 bands): from 19 s to 55 s (both of those: 450 irreducible k-points) on 4 vCPUs (AMD EPYC), summing to 1.8 min.", "BoltzTraP2, band interpolation and search for valleys (4 atoms, 2 bands, 152 irreducible k-points): 17 s on 4 vCPUs (AMD EPYC).", "Together these used 45 vCPU-minutes."]}}